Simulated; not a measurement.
{"formula": "Ce2PuO4Se", "space_group": "P4/mmm", "property": "relaxed structure and formation energy", "method": {"name": "r²SCAN+U (U = 1 eV on Ce)", "program": "dft", "known_error": "On oxides and halides of Ce and uranium in our tests, it missed measured formation enthalpies by 0.04 eV per atom on average."}, "notes": ["A learned potential took the relaxation's first steps, and DFT finished it. No distortion of lower symmetry was looked for, except any that an order of spins or orbitals brings, so the crystal may be unstable against one.", "The values with spin–orbit coupling rest on a further run, with no atom moved and the spins started along c. All the others leave it out.", "The hull is built from a list of measured and predicted phases of these elements, in the same method. Most of those were relaxed by a learned potential and then loosely by DFT, which in a few left the potential's cell as it was.", "The energies of the metals with a U, and of O₂, F₂ and Cl₂, each have a shift that is fitted to measured formation enthalpies.", "The density takes Pu's mass number as 244.", "Our list of phases has no other structure of this formula, so none was compared.", "A partly filled 5f shell has several states in r²SCAN, and a calculation can end in one that is up to 0.1 eV per atom above the lowest, with another gap and another ranking of the magnetic orders.", "The moments on plutonium are the spins alone, without the orbital moment, which opposes the spin and is usually as large or larger. The real moments on plutonium, and their order, may be quite different, or they may vanish.", "Plutonium has no stable isotope, so this crystal is radioactive.", "Its gap is called direct or indirect in the zone of the magnetic cell, which is twice as large as the crystal's primitive cell and folds its bands. r²SCAN puts the filled 5f levels of plutonium too high and the empty ones too low, so the real gap may be much wider than r²SCAN's, as it was by 1.5 to 2 eV in our tests of three dioxides.", "The formation energy isn't corrected for spin–orbit coupling.", "r²SCAN+U can choose the wrong magnetic order, or give one to a crystal that really has none."], "caution": "Some of these results are doubtful; see the notes after them.", "values": {"formation_energy_eV_per_atom": -3.517, "energy_above_hull_meV_per_atom": 5, "band_gap_eV": 0.17, "gap_is_direct": false, "least_direct_gap_eV": 0.25, "density_g_per_cm3": 8.02, "volume_Å3_per_atom": 17.27, "magnetic_order": "antiferromagnetic", "kind_of_order_is_decided_in_this_method": true, "net_moment_μB_per_formula_unit": 0.0, "band_gap_with_spin_orbit_eV": 0.12, "dimensions_of_bonding": 3, "is_polar": false, "nearest_neighbours_Å": {"Ce–O": 2.31, "Pu–O": 2.38, "Ce–Se": 3.38}, "neighbours": {"Ce": "4 O at 2.31 Å, 4 Se at 3.38 Å, 4 Pu at 3.78 Å and 5 Ce (1 at 3.86 and 4 at 3.92 Å) [CeO₄Se₄ square antiprism]", "Pu": "8 O at 2.38 Å [PuO₈ cube]", "O": "2 Ce at 2.31 Å and 2 Pu at 2.38 Å", "Se": "8 Ce at 3.38 Å"}, "shortest_distances_of_other_pairs_Å": {"Pu–Pu": 3.92}, "lowest_mixture_of_other_formulas": [{"formula": "Ce2O2Se", "space_group": "P-3m1", "share_of_atoms": 0.625, "formation_energy_eV_per_atom": -3.429, "structure_is_from": "the Materials Project"}, {"formula": "PuO2", "space_group": "Fm-3m", "share_of_atoms": 0.375, "formation_energy_eV_per_atom": -3.679, "structure_is_from": "the Materials Project"}], "energy_above_that_mixture_meV_per_atom": 5}, "structure": {"cell": {"a": 3.917, "c": 9.004}, "sites": [["Ce", "2g", 0, 0, 0.2855], ["Pu", "1c", 0.5, 0.5, 0], ["O", "4i", 0, 0.5, 0.1495], ["Se", "1d", 0.5, 0.5, 0.5]], "relaxed_in": "r²SCAN+U (U = 1 eV on Ce)", "before_relaxation": {"source": "a calculated one from the Alexandria database", "space_group": "P4/mmm", "cell": {"a": 3.914, "c": 8.956}, "sites": [["Ce", "2g", 0, 0, 0.284], ["Pu", "1c", 0.5, 0.5, 0], ["O", "4i", 0, 0.5, 0.156], ["Se", "1d", 0.5, 0.5, 0.5]]}}, "notes_on_the_results": {"notes": ["Through its 4 O and 4 Se, Ce shares faces with 5 Ce, edges with 4 Ce and 4 Pu, and corners with 8 Ce. Through its 8 O, Pu shares edges with 8 Ce and 4 Pu.", "The formation energy is relative to Ce's fitted energy, distorted δ-Pu (not its usual form, antiferromagnetic in r²SCAN, unlike the real metal), O₂'s fitted energy and trigonal Se.", "The relaxed crystal is itself among the listed phases, one from Alexandria.", "An order of the f orbitals strains the crystal by up to 1.0% and shifts atoms by up to 0.06 Å, which is averaged out in the structure that is given. Before that averaging, Ce has 4 O (1 at 2.29, 1 at 2.30 and 2 at 2.33 Å).", "Occupations of the f shells' natural orbitals, out of 1 for each spin, with U = 1 eV on Ce: Ce, majority 0.89, 0.04, 0.03 × 2, 0.02, 0.01 × 2 and minority 0.03, 0.02 × 3, 0.01 × 3.", "The electrons with a U may settle in several states, and this is the lowest that a search found in this cell. The orbitals with a U have less symmetry than the starting structure, and the atoms were free to follow. An order of f orbitals can distort a crystal far more here than it really does. The moment on Ce is the spin alone, without the orbital moment, which opposes the spin and is usually larger.", "Spin–orbit coupling changes the gap by at most a third, and on average narrows the direct gaps by under a third of the least one, so the bands are taken not to be inverted by it."]}, "run_times": {"relaxation_and_ground_state": ["The learned potential PET-OMat, first guess at the structure, which DFT may not use (8 atoms): 7 s on 4 vCPUs (AMD EPYC).", "r²SCAN+U single point, 13 runs (spin-polarised): from 35 s (8 atoms, 72 k-points) to 4.0 min (8 atoms, 196 k-points, light settings) on 4 vCPUs, summing to 19 min.", "r²SCAN+U single point, 16 runs (spin-polarised, light settings): from 32 s (16 atoms, 108 k-points) to 16 min (16 atoms, 112 k-points) on 16 vCPUs, summing to 46 min.", "r²SCAN+U search for the lowest filling of the orbitals, 3 runs (spin-polarised, light settings): from 73 s (8 atoms, 18 k-points) to 95 s (8 atoms, 16 k-points) on 4 vCPUs, summing to 4.2 min.", "r²SCAN+U relaxation, 8 runs (spin-polarised): from 2.5 min (8 atoms, 280 k-points, 6 steps) to 49 min (16 atoms, 64 k-points, 13 steps) on 16 vCPUs (Intel Xeon), summing to 2.1 h.", "r²SCAN+U relaxation (16 atoms, 384 k-points, spin-polarised, 8 steps): 1.7 h on 32 vCPUs (Intel Xeon).", "r²SCAN+U relaxation, with its SCF unconverged, 3 runs (16 atoms, spin-polarised): from 2.6 min (64 k-points) to 11 min (384 k-points) on 16 vCPUs (Intel Xeon), summing to 17 min.", "r²SCAN+U single point with band energies, 4 runs (16 atoms, spin-polarised): from 77 s (48 k-points, bands at 15 k-points) to 9.3 min (384 k-points, bands at 259 k-points) on 16 vCPUs (Intel Xeon), summing to 27 min.", "r²SCAN+U+SOC single point with band energies, 2 runs (16 atoms, 48 k-points): 18 min (bands at 15 k-points) and 43 min (with a search for the band edges over many further k-points) on 16 vCPUs (Intel Xeon).", "Together these used 129 vCPU-hours."]}}